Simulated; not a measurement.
{"formula": "La2Zn2SbAsO2", "space_group": "P4mm", "property": "surface energy and band edges", "of": {"face": "(1 0 2)", "terminations": ["O, with Zn at 0.13 Å and Sb at 0.54 Å beneath it as cut", "Zn, with O at 0.13 Å and As at 0.54 Å beneath it as cut"]}, "method": {"name": "r²SCAN on a slab, with HSE06 for the band edges that are marked so", "program": "dft", "known_error": "In our tests on ten faces, ionisation energies were on average 0.4 eV off in HSE06 and 0.8 in r²SCAN, and up to 1.1 and 1.7 too low (MgO), and seven faces' affinities 0.3 and 0.4 eV off on average, and up to 0.9 and 1.2; the surface energy is untested."}, "notes": ["The band edges are the crystal's own, and leave out the face's states in the gap, which either side may hold.", "The slab's two sides differ, so its energy and stress are their means, and any pair of numbers is in the order of the terminations.", "The slab is bare and stoichiometric. A learned potential (PET-OMat) chose its cut and starting positions, from which r²SCAN relaxed it, with its middle held. A reconstruction may have been missed.", "The remaining notes are on the crystal's structure and ground state.", "The ground state's two gaps alone don't show whether spin–orbit coupling has inverted the bands.", "With spin–orbit coupling a gap in r²SCAN is usually too narrow, unless the bands are inverted, so it needn't be nearer the real one than the gap without."], "caution": "Some of these results are doubtful; see the notes after them.", "structure": {"cell": {"a": 4.158, "c": 9.367}, "sites": [["La", "1a", 0, 0, 0], ["La", "1b", 0.5, 0.5, 0.2537], ["Zn", "2c", 0.5, 0, 0.6485], ["Sb", "1a", 0, 0, 0.4647], ["As", "1b", 0.5, 0.5, 0.8113], ["O", "2c", 0.5, 0, 0.1279]], "relaxed_in": "r²SCAN", "starting_structure": "a calculated one from the Open Quantum Materials Database", "slab": {"atoms": 48, "thickness_A": 18.7, "surface_cell": {"a": 4.16, "b": 12.53, "gamma": 90.0}}}, "values": {"mean_surface_energy_J_per_m2": 0.6, "ionisation_energy_eV": [3.58, 3.86], "electron_affinity_eV": [3.13, 3.4], "ionisation_energy_hse06_eV": [3.73, 4.01], "electron_affinity_hse06_eV": [2.87, 3.15], "filled_surface_states_above_valence_top_eV": 0.33, "mean_tensile_surface_stress_averaged_over_directions_N_per_m": 1.0, "outer_atoms_move_out_from_slab_middle_A": [{"O": -0.15}, {"Zn": -0.45}]}, "ground_state": {"method": "r²SCAN", "program": "dft", "energy_above_hull_meV_per_atom": 7, "magnetic_order": "none"}, "notes_on_the_results": {"notes": ["The cut breaks 3.8 La–As (3.43 Å), 3.8 La–O (2.39 to 2.40 Å), 3.8 La–Sb (3.54 Å), 1.9 Zn–As (2.58 Å) and 1.9 Zn–Sb (2.70 Å) bonds per nm², besides 3.8 La–La (3.78 Å) and 3.8 Zn–Zn (2.94 Å) contacts, for the two new faces together.", "The values leave out spin–orbit coupling, which takes the crystal's gap from 0.46 to 0.29 eV, and can move both band edges. If it inverts the bands, the real face may have states that cross the gap.", "The remaining notes are on the crystal's structure and ground state.", "In r²SCAN, a gap as narrow as this crystal's is often half the real one, or less."]}, "run_times": {"this_property": ["The learned potential PET-OMat, first guess at the structure, which DFT may not use (8 atoms): 9 s on 4 vCPUs (AMD EPYC).", "The learned potential PET-OMat, screening and relaxations of candidate slabs, 3 runs (at most 128 atoms): from 32 s (1 face) to 4.8 min (13 faces) on 16 vCPUs (AMD EPYC), summing to 6.0 min.", "r²SCAN single point, 13 runs: from 23 s (24 atoms, 169 k-points, cell with vacuum) to 1.8 min (48 atoms, 100 k-points, cell with vacuum) on 16 vCPUs, summing to 12 min.", "r²SCAN single point, 10 runs: from 11 s (8 atoms, 196 k-points) to 2.1 min (24 atoms, 49 k-points, cell with vacuum) on 4 vCPUs (Intel Xeon), summing to 8.0 min.", "r²SCAN relaxation in a fixed cell, 7 runs (cell with vacuum): from 40 s (32 atoms, 49 k-points, 4 steps) to 2.0 min (48 atoms, 12 k-points, 7 steps) on 16 vCPUs (Intel Xeon), summing to 8.3 min.", "r²SCAN single point with band energies, 2 runs (21 k-points, bands at 21 k-points, cell with vacuum): 85 s (40 atoms) and 2.9 min (48 atoms) on 16 vCPUs (Intel Xeon).", "r²SCAN single point with band energies (8 atoms, 147 k-points, bands at 1 k-point): 15 s on 4 vCPUs (Intel Xeon).", "HSE06 single point, 4 runs: from 13 s (8 atoms, 147 k-points) to 3.0 min (32 atoms, 16 k-points, cell with vacuum) on 16 vCPUs (Intel Xeon), summing to 6.6 min.", "Together these used 11 vCPU-hours.", "These runs were for 4 cuts of its faces together."]}}